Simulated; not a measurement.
{"formula": "Cs3Mo2I9", "space_group": "P6_3/mmc", "property": "dielectric response", "method": {"name": "r²SCAN+U+rVV10 (U = 2.7 eV on Mo) finite displacements for the vibrations and the Born charges, by forces and Berry phases, and HSE06 perturbation theory for the electronic permittivity, at 0 K, in its magnetic order and averaged over that order's domains", "program": "dft", "known_error": "In our tests of this method on magnetic insulators in which HSE06 gave a value, most of them with a U, the electronic permittivity was typically 5% from the measured one (12 crystals, whose mean errors reached 10%), and the static one typically 7% (15, many measured at room temperature, whose mean errors reached 21%), but no tested crystal had a moment on a 4d or 5d metal."}, "notes": ["Perturbation theory here doesn't take r²SCAN with spin, so the electronic permittivity is HSE06's, on the same structure.", "The indices and the reflectance, at normal incidence, hold well below the gap and above the vibrations, and the polarisability is by Clausius and Mossotti's relation. A single permittivity is a mean over directions, and the single index and the reflectance follow from the mean electronic permittivity. The principal indices are listed lowest first, and the birefringence is their spread.", "Tensors have x along a and y in the plane of a and b, and a Born tensor is that of the atom at its site's listed position, with a row for each direction of the field. An element's sites are numbered in the structure's order.", "The listed frequencies are harmonic, at Γ and transverse, with each degenerate set given once. Stability away from Γ wasn't calculated.", "The values leave out spin–orbit coupling.", "The remaining notes are on the crystal's structure and ground state.", "r²SCAN+U+rVV10 can choose the wrong magnetic order, or give one to a crystal that really has none."], "caution": "Some of these results are doubtful; see the notes after them.", "values": {"static_permittivity": 6.58, "electronic_permittivity": 4.06, "ionic_permittivity": 2.53, "refractive_index": 2.01, "principal_refractive_indices": [1.993, 1.993, 2.055], "birefringence": 0.062, "reflectance_below_the_gap": 0.113, "electronic_polarisability_Å3_per_formula_unit": 70.1, "static_permittivity_tensor": [[6.42, 0, 0], [0, 6.42, 0], [0, 0, 6.91]], "electronic_permittivity_tensor": [[3.97, 0, 0], [0, 3.97, 0], [0, 0, 4.22]], "born_charges_e": [{"site": "Cs1", "mean": 1.3, "tensor": [[1.4, 0, 0], [0, 1.4, 0], [0, 0, 1.09]]}, {"site": "Cs2", "mean": 1.4, "tensor": [[1.36, 0, 0], [0, 1.36, 0], [0, 0, 1.49]]}, {"site": "Mo", "mean": 1.99, "tensor": [[1.76, 0, 0], [0, 1.76, 0], [0, 0, 2.43]]}, {"site": "I1", "mean": -0.94, "tensor": [[-0.28, 0, 0], [0, -1.43, 0], [0, 0, -1.11]]}, {"site": "I2", "mean": -0.88, "tensor": [[-0.52, 0, 0], [0, -1.18, -0.43], [0, -0.47, -0.94]]}], "infrared_active_frequencies_cm-1": [34, 42, 47, 47, 51, 69, 81, 82, 115, 122, 189, 201], "permittivity_that_each_adds": [0.2, 0.3, 1.02, 0.41, 0.22, 0.01, 0.03, 0.01, 0.0, 0.01, 0.14, 0.17], "other_optical_frequencies_cm-1": [13, 17, 24, 24, 28, 30, 38, 39, 39, 40, 40, 41, 43, 45, 46, 47, 48, 57, 58, 62, 63, 63, 66, 72, 79, 81, 81, 82, 86, 87, 96, 97, 114, 124, 131, 132, 185, 189, 197, 199, 202, 202], "highest_polar_longitudinal_frequency_cm-1": 207}, "structure": {"cell": {"a": 8.124, "c": 20.361}, "sites": [["Cs", "2b", 0, 0, 0.25], ["Cs", "4f", "1/3", "2/3", 0.0709], ["Mo", "4f", "1/3", "2/3", 0.663], ["I", "6h", 0.5035, 0.007, 0.25], ["I", "12k", 0.169, 0.338, 0.5872]], "relaxed_in": "r²SCAN+U+rVV10 (U = 2.7 eV on Mo)", "starting_structure": "a measured one from the Crystallography Open Database"}, "ground_state": {"method": "r²SCAN+U+rVV10", "program": "dft", "energy_above_hull_meV_per_atom": 0, "magnetic_order": "antiferromagnetic"}, "notes_on_the_results": {"notes": ["Of the 2.53 that the ions add to the mean permittivity, 1.02 comes from the vibration at 47 cm⁻¹ (kinetic energy 76% Cs and 19% I), 0.41 from that at 47 cm⁻¹ (89% Cs) and 0.30 from that at 42 cm⁻¹ (83% Cs and 13% I). The lowest vibration that adds 0.1 or more is at 34 cm⁻¹ (52% Cs and 46% I), and adds 0.20. The polar vibrations' mean frequency, weighted by what each adds and taken over inverse squares, is 48 cm⁻¹.", "The lowest optical vibration's kinetic energy is 68% I and 28% Cs, and the highest one's 73% Mo and 27% I.", "The lowest frequency is too near zero to tell whether the crystal would distort, since for such a vibration a real one under 20 cm⁻¹ can't be told from an imaginary one.", "The structure's symmetry forbids piezoelectricity.", "A comparison in PBEsol, with a U of 4.38 eV on Mo, without dispersion forces, on the crystal relaxed again, gave no result. This cell's response would need more memory than we allow. That relaxation, and any run in PBEsol with phonons or Berry phases, count in this record's times, but not in its values.", "The remaining notes are on the crystal's structure and ground state.", "A U works against bonds between atoms of Mo or W, and favours moments in their place. In this crystal, atoms of Mo or W have moments, and their polyhedra share edges or faces. Not all such neighbours really bond. But if these do, their moments, their couplings and the gap may be false, and a form with shorter bonds may be more stable.", "The ground state's band edges weren't searched for again with spin–orbit coupling, so its gap with that may be too wide.", "The gap in r²SCAN+U+rVV10 may be too narrow, but a U on Mo or W can also open a gap in a crystal that is really a metal."]}, "run_times": {"this_property": ["r²SCAN+U+rVV10 finite-difference Γ-point phonons with their ground state (56 atoms, 8 k-points, spin-polarised): 89 min on 16 vCPUs (Intel Xeon).", "r²SCAN+U+rVV10 single point with Berry-phase polarisation, 29 runs (56 atoms, 16 k-points, spin-polarised): 1.8 to 8.5 min each on 16 vCPUs, summing to 2.4 h.", "HSE06 single point (56 atoms, 4 k-points, spin-polarised): 8.9 min on 16 vCPUs (AMD EPYC).", "HSE06 DFPT permittivity and Born charges with their ground state (56 atoms, 4 k-points, further k-points of its own for the field's response, spin-polarised): 2.2 h on 32 vCPUs (Intel Xeon).", "PBEsol+U single point (56 atoms, 6 k-points, spin-polarised): 37 s on 16 vCPUs (Intel Xeon).", "PBEsol+U relaxation, 2 runs (56 atoms, spin-polarised): 33 s (6 k-points, 6 steps) and 40 s (24 k-points, 2 steps) on 16 vCPUs (AMD EPYC).", "PBEsol+U single point with band energies, 2 runs (56 atoms, 24 k-points, spin-polarised): 5.9 min (bands at 35 k-points) and 6.2 min (bands at 37 k-points) on 16 vCPUs (Intel Xeon).", "PBEsol+U DFPT Γ-point phonons, permittivity and Born charges with their ground state, out of memory (56 atoms, 8 k-points, spin-polarised): 11 min on 16 vCPUs (Intel Xeon).", "Together these used 141 vCPU-hours."]}}